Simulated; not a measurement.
{"formula": "ZnSb2O6", "space_group": "P-31m", "property": "orbital make-up of the electronic states", "method": {"name": "r²SCAN, with Löwdin's projections of the states", "program": "our DFT code", "known_error": "In our tests on 61 crystals, our DFT code and VASP agreed within 0.05 eV on a centre and 1 point on a share nine times in ten, but another choice of orbitals often changes a share by 10 to 60% of itself, and typically moves a centre by 0.1 eV, or by 0.3 for an early metal's d and 0.7 for a metal's p."}, "notes": ["Our DFT code projects the states on free atoms' orbitals, made orthogonal by Löwdin's method, and our own script averages over energy, so counts and shares are approximate.", "A shell's centre is the mean energy of the middle 80% of its filled states, over all its element's atoms, and its marks are the means around their 10% and 90% points. Its count includes its share of the bonds, so a formally empty shell has one too.", "What a shell has below the lowest energy that is counted, as in the 2s bands of N, O and F, is left out, so its count can be short.", "In our tests against measurement (in arXiv:1505.05245 and arXiv:2007.11150), r²SCAN put the d states of Zn and Cd 1.6 to 3.2 eV too high.", "Energies are from the valence-band top, and states are counted down to −12 eV, or −17 for Zn 3d and Sb 5s. A shell may have gaps between its marks, so its centre is a mean and needn't be a level. Weight in a distant band can pull a mark far out, and the centre too.", "The shares of the highest filled and the lowest empty state are means over any states that are degenerate with them. Those within 0.3 eV can differ, since a flatter band nearby can outweigh that state.", "These states are calculated without spin–orbit coupling, which would split Sb 5p.", "The remaining notes are on the crystal's structure and ground state.", "The gap of an oxide of Zn, Cd, In or tetravalent Sn in r²SCAN is often half the real one."], "caution": "Some of these results are doubtful; see the notes after them.", "structure": {"cell": {"a": 5.186, "c": 4.493}, "sites": [["Zn", "1a", 0, 0, 0], ["Sb", "2d", "1/3", "2/3", 0.5], ["O", "6k", 0.3514, 0, 0.2632]], "relaxed_in": "r²SCAN", "starting_structure": "a calculated one from the Open Quantum Materials Database"}, "values": {"filled_shells": {"Zn 3d": {"electrons_per_atom": 10.0, "centre_eV": -3.93, "lower_mark_eV": -4.8, "upper_mark_eV": -2.3}, "Sb 5s": {"electrons_per_atom": 0.7, "centre_eV": -7.92, "lower_mark_eV": -8.8, "upper_mark_eV": -6.1}, "Sb 5p": {"electrons_per_atom": 1.0, "centre_eV": -4.43, "lower_mark_eV": -5.7, "upper_mark_eV": -2.5}, "O 2p": {"electrons_per_atom": 5.1, "centre_eV": -2.42, "lower_mark_eV": -5.9, "upper_mark_eV": -0.4}}, "shares_within_0.3_eV_of_the_valence_band_top_percent": {"O 2p": 97, "Zn 3d": 2, "the rest": 1}, "shares_within_0.3_eV_of_the_conduction_band_bottom_percent": {"Sb 5s": 34, "O 2p": 16, "the rest": 50}, "shares_of_the_highest_filled_state_percent": {"O 2p": 97, "Zn 3d": 2, "the rest": 1}, "shares_of_the_lowest_empty_state_percent": {"Sb 5s": 35, "O 2p": 12, "the rest": 54}}, "ground_state": {"method": "r²SCAN", "program": "our DFT code", "energy_above_hull_meV_per_atom": 79, "magnetic_order": "none"}, "notes_on_the_results": {"notes": ["The rest of the states lies in shells that aren't named, such as most elements' outer s, or in no orbital, as between the atoms. At the conduction-band bottom it is so large that the named shells are a poor description. Most metals' empty p shells aren't projected on, so their neighbours' counts and shares take in part of that weight.", "The remaining notes are on the crystal's structure and ground state.", "The crystal lies 79 meV per atom above another structure of this formula, a measured one (COD 9004697) in space group P4_2/mnm."]}, "run_times": {"this_property": ["Our DFT code, r²SCAN single point with density of states (9 atoms, 6×6×6 k-mesh, 13×13×13 k-mesh for the density of states): 13 s on 16 vCPUs (Intel Xeon)."]}}